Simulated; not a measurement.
{"formula": "YSi3", "space_group": "I4/mmm", "property": "barrier to an atom's migration", "of": {"atom": "Si", "mechanism": "vacancy", "path": "the easiest that leads in all three directions"}, "method": {"name": "r²SCAN in a supercell, on paths from nudged elastic bands in the learned potential PET-MAD", "program": "The DFT code, with UPET 0.3.1 and ASE 3.30 for the paths", "known_error": ""}, "notes": ["The barrier is the least energy, above the lowest form of one isolated vacancy, at which the hops that were found join into one network in three directions. The energy to make the vacancy, its binding to other defects, and zero-point motion are left out.", "The supercell has 64 atoms and repeats every 10.2 Å, with the crystal's lattice held. The vacancy is neutral, since the crystal is a metal.", "The potential's own figures, the hops' lengths and the size corrections come from structures that the learned potential PET-MAD relaxed and DFT didn't. The potential was trained on r²SCAN.", "Each energy has its own size correction, for the strain between the defect and its periodic copies, which the potential finds in a cell of 256 atoms.", "The limiting hop is that of DFT's path, and needn't be the one that sets the potential's own barrier.", "An element's sites are numbered in the order in which the structure lists them.", "The search follows a limited number of forms and hops, and can miss a lower path.", "Fixed settings of the search for hops, unless a run says otherwise: BFGS relaxes the defect's forms to 0.015 eV/Å or for 150 steps, whichever comes first. Each hop is first relaxed halfway along, in up to 5 of the roomiest ways past the atoms in between. Only hops that may bear on a barrier, and a few more, get a band, by one of those ways. Another way gets one only if its middle lies below that band's top, so a lower way can be missed. A band starts with 5 to 9 images between its ends, and has springs of 1 eV/Å² and the improved tangent. FIRE moves it to 0.3 eV/Å or for 25 steps, and then, with its top image climbing and looser limits for the others, to 0.04 eV/Å or for 80 steps. A band that passes a resting place is split there. A top image that hasn't settled is then moved on its own, by BFGS. A hop is given up if its ends relax to other places, if over 0.12 eV/Å is left on its top image, or if an atom jumps over 2.2 Å between images. In a larger cell BFGS relaxes each form and saddle to 0.01 eV/Å or for 110 steps, with a saddle kept from moving along its unstable mode, or along its band if none is found. It counts as lost there if its fastest atom's distance to one of its 4 nearest neighbours changes by over 0.3 Å. Any band still running 120 minutes into the search is stopped, and so is any relaxation at 180 minutes.", "Fixed settings of the denser bands in PET-MAD: up to 12 hops that still have no saddle, and may decide the easiest path or the barrier that was asked for, get such bands from two starts, and keep the lower. Those have 7 to 35 images between their ends, whatever number the run has set, and springs of 5 eV/Å². FIRE moves them whole for up to 250 steps, and only then do their top images climb, by BFGS. They are given up 220 minutes into the search, and in this potential the search's other two limits on time are 180 minutes longer than usual.", "Fixed settings of DFT's correction of a hop: it takes up to 10 quasi-Newton steps, which start from the potential's force constants and move no atom over 0.2 Å. They end once the next is predicted to change the energy by under 0.02 eV, or 0.06 after the last that is allowed, and that change is added. A saddle whose first forces reach 0.15 eV/Å (rms) is also tested by a step off it, if any step is left.", "The remaining notes are on the crystal's structure and ground state.", "A real form can lie above another if it is made at high pressure or temperature. DFT can also misrank two forms, as r²SCAN puts rutile above anatase, and hcp Co above bcc."], "caution": "The crystal's structure or ground state is in some doubt; see the notes after the results.", "structure": {"cell": {"a": 7.213, "c": 10.865}, "sites": [["Y", "4d", 0, 0.5, 0.25], ["Y", "4e", 0, 0, 0.1707], ["Si", "8i", 0.3287, 0, 0], ["Si", "16m", 0.187, 0.187, 0.3896]], "relaxed_in": "r²SCAN", "starting_structure": "a calculated one from the Materials Project"}, "values": {"barrier_in_all_three_directions_eV": 1.59, "hops_calculated_in_DFT": [{"between": "Si2 and the split form on Si2/Si2", "atoms_move_by_Å": [3.29, 1.39], "saddle_above_the_lowest_form_eV": 1.59}, {"between": "Si2 and Si2", "length_Å": 3.29, "direction": "along ⟨112⟩", "saddle_above_the_lowest_form_eV": 1.76}, {"between": "the split form on Si2/Si2 and the split form on Si2/Si2", "atoms_move_in_step": false, "atoms_move_by_Å": [3.29, 1.39, 1.39], "saddle_above_the_lowest_form_eV": 1.76}], "energy_above_the_lowest_form_eV": {"Si2": 0.0, "the split form on Si2/Si2": 0.0}, "neighbours_of_the_atom_that_moves_farthest": {"at_the_limiting_saddle": "1 Si at 2.62 Å and 4 Y at 2.71 to 2.76 Å", "nearest_other_atom_there": "Si at 3.23 Å", "nearest_Si_when_it_is_on_its_lattice_site": "5 at 2.40 to 2.70 Å"}, "size_correction_in_the_barrier_eV": 0.01, "by_the_learned_potential_alone": {"barrier_in_all_three_directions_eV": 1.57, "energies_along_the_limiting_hop_without_size_correction_eV": [0.01, 0.52, 1.23, 1.6, 1.34, 0.57, 0.03], "limiting_hop_bows_by_Å": 0.0}}, "ground_state": {"method": "r²SCAN", "program": "dft", "energy_above_hull_meV_per_atom": 161, "magnetic_order": "none"}, "notes_on_the_results": {"notes": ["As the potential relaxes it, without DFT, the vacancy is lowest at Si2. It is 0.04 eV higher when split, with one Si between two empty sites, Si2 and Si2, that lie 2.70 Å apart (that Si has 4 Si at 2.42 to 2.76 Å, 2 more Si at 2.87 Å and 2 Y at 2.98 to 3.02 Å); and 0.42 eV higher at Si1.", "The path also needs 2 other kinds of hop, with lower saddles, which this calculation left to the potential. Only hops between Si's own sites were tried, though in an alloy a path through another element's may be lower.", "On the potential's vacancy and saddle, r²SCAN found forces of 0.09 eV/Å (rms). Relaxing them in r²SCAN moved atoms by up to 0.07 Å. That took 1 step for the vacancy and 1 step for the saddle.", "Of 26 candidate hops, the potential has a finished band for 21. The search dropped 1 of the 26 beforehand, for lying over about 5 eV halfway or for sliding to another resting place. With no correction for the cell's size, it has the limiting hop's top at 1.60 eV. The lowest hops that this calculation left to the potential are one from Si2 to the split form on Si2/Si2, of 1.39 Å, with its top at 0.21 eV; one from Si2 to Si2, of 2.40 Å along c, at 0.38 eV; one from the split form on Si2/Si2 to the split form on Si2/Si2, in which 2 atoms move together, by 1.41 and 1.39 Å, at 0.39 eV. Those with no finished band include one from Si1 to Si1, of 3.35 Å along ⟨110⟩, whose roughly relaxed middle lies at 2.38 eV.", "The easiest path, which crosses the crystal in the ab plane, takes 0.87 eV, by a calculation that rests partly on structures which only the potential relaxed.", "In the supercell the potential has 0.78 eV for the saddle that limits its own easiest path, and on the same structures, with no atom moved, a second potential, PET-OMat, has 0.66 eV.", "The remaining notes are on the crystal's structure and ground state.", "Another structure of this formula, one built by analogy with a form of YGe₃, in space group Cmcm, lies 19 meV per atom below the crystal."]}, "run_times": {"this_property": ["The learned potential PET-MAD, relaxations and nudged elastic bands for a vacancy's hops, then single points of the smaller cell in PET-OMat (63 atoms, at least 21 paths, minima and saddles relaxed again with 255 atoms): 22 min on 16 vCPUs (Intel Xeon).", "The learned potential PET-MAD, finite-difference Hessian to precondition DFT's steps, 5 runs (63 atoms): 36 to 63 s each on 4 vCPUs, summing to 4.7 min.", "r²SCAN single point, 4 runs (63 atoms, 54 k-points): 58 to 65 s each on 16 vCPUs (AMD EPYC), summing to 4.0 min.", "r²SCAN single point, 6 runs (63 atoms, 54 k-points): 34 to 68 s each on 16 vCPUs (AMD EPYC), summing to 4.9 min.", "Together these used 8.5 vCPU-hours."]}}